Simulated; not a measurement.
{"property": "hyperfine couplings of a paramagnetic defect, as ESR and ENDOR would see them", "host": "bixbyite In₂O₃", "formula": "In2O3", "defect": "Zr on a site of In next to a vacancy of In", "symbol": "Zr_In–v_In", "charge": -1, "spin_S": "1/2", "lies_on": "site 1 of In's 2 kinds (6 O at a mean 2.18 Å in the crystal) and site 2 of In's 2 kinds (6 O at a mean 2.19 Å in the crystal)", "method": "Every coupling is calculated by DFT, and not measured, in the plane-wave PAW program VASP 6.6.1 (a patched build), with the tensors as in Szász, Hornos, Marsman and Gali (Phys. Rev. B 88, 075202). Each is under its method's name: the screened hybrid HSE06; DD-PBE0, an unscreened hybrid with a share of 1/ε∞ = 0.232 of exact exchange (with ε∞ from r²SCAN in our DFT code); the meta-GGA r²SCAN; or the GGA PBEsol. With less exact exchange a trapped carrier tends to spread further. The cell has 160 sites, on r²SCAN's lattice from our DFT code, with the Γ point alone, a cutoff of 400 eV and the PAW files In_d, O and Zr_sv_GW. The starting structure and the spin came from an earlier search over sites, shapes and spins, in r²SCAN and HSE06 in our DFT code. HSE06 relaxed it at that spin, aiming at forces under 0.05 eV/Å. Each method was then made self-consistent at that one structure and spin, from HSE06's orbitals. The contact term includes VASP's perturbative term for the core's polarisation at O, which VASP finds with a GGA's potential in every method. It leaves out the frozen core's polarisation at In and Zr. The calculation is scalar-relativistic, with no spin–orbit coupling, and so has no g shift and no orbital term. It has no vibrations either. Nuclear spins, moments and abundances are from EasySpin's table, after Stone (IAEA INDC(NDS)-0658 and 0650).", "lab_check": "For nuclei other than transition-metal guests' own, the method passed its check against 73 measured couplings of 45 centres: HSE06's median error in a coupling's size was 7%, with 65 within 30%. DD-PBE0's was 7%, r²SCAN's 10% and PBEsol's 19%. HSE06's median error in 16 measured quadrupole couplings' sizes was 8%, and 58 of 71 centres had the point group of their source's model. Signs weren't checked, and many of the measured values were read from abstracts or from others' tables. Another 8 measured centres have no finished calculation.", "known_error": "In tests in HSE06 on a few centres, the largest coupling of the atom with the most spin changed by up to 7% in a cell twice as large (5 centres, in SiC, AlN, Si₃N₄ and HfO₂), by up to 3% with a higher cutoff and finer grids (9 centres), and by under 1% when relaxed further (10). In the first two of those tests, weaker couplings changed by up to 11% and 6%. All of those were at the Γ point. For five more centres in smaller cells of InGaZnO₄, In₂O₃ and ZnO, three of them at a mean-value point, the higher cutoff and finer grids changed none by over 4%. In narrower gaps the spin reaches further, and the errors are larger: for Se⁺ in Si, in PBEsol, 512 sites on a mesh changed the nearest Si's coupling by about 20%, and a weaker one by over a factor of two. Each PAW file was tested on a few small radicals or free ions, against all-electron X2C in PySCF in the same functional, with the coupling's operator by our own code. Each isotope below has VASP's error in a for the worst test with s-like spin, and for the worst with pure p or d spin, whose a comes from polarisation alone, where there was such a test. Those errors are percentages of the all-electron HSE06 value, and a positive one lies on the side away from zero. With p or d spin, much of r²SCAN's and PBEsol's difference from HSE06 in a is this error in the core's treatment, so b and the atoms' spins compare the functionals more fairly. The field gradients weren't tested in that way. Quadrupole couplings of B, Zn, Ga, Ge and In may be somewhat off. Searching 61 defects again, with three times the random moves, found a lower state at 7 of their 183 stable charges (4%).", "definitions": "Couplings are for H = S·A·I, with the state's whole spin S, and include the sign of the isotope's magnetic moment. The isotropic part a is the contact term. The axial part b is half of the dipolar principal value of largest size, so an axial tensor has a + 2b along its axis and a − b across it. At g = 2, 28.0 MHz splits a line by 1 mT. Vzz is the electric field gradient's principal value of largest size, and η is |Vxx − Vyy|/|Vzz|. In the methods other than HSE06, b and Vzz are from the principal values whose axes lie nearest to HSE06's. An atom's spin is the net spin, in electrons, of all the space that is nearer to it than to any other atom, so a vacancy's is shared among its neighbours. The parts by angular momentum are those within its PAW sphere, which misses much of a diffuse orbital and can take in some of a neighbour's. Places are in Å from the defect's middle. They and the axes are in the Cartesian frame of the primitive cell below. A small v is a vacancy.", "notes": ["In the search this charge was never the lowest, at any Fermi level in the gap, so it would be seen only out of equilibrium, as after light or irradiation.", "A small a of Zr is rough, and wasn't used in finding the point group. The couplings were calculated with VASP's fine grid doubled. "], "structure_in_HSE06": {"in_words": "One Zr lies on a 6-fold site of In, with 6 O at 1.97 to 2.26 Å. A 6-fold site of In is empty, 3.28 Å from the Zr.", "atoms_as_element_x_y_z_spin": ["Zr 1.08 -0.02 -1.23 0.00", "O 0.58 1.41 0.02 0.00", "O 0.16 -1.59 -0.28 0.00", "O 2.71 -0.86 -0.23 0.00", "O 2.62 0.91 -2.41 0.00", "O 0.37 -1.27 -2.91 0.00", "O -0.11 1.39 -2.53 0.00", "O -2.68 -1.38 2.35 0.89", "O -2.53 1.15 -0.33 0.00", "O 0.38 -1.13 2.81 0.00", "O -2.25 1.59 2.73 0.02"]}, "spin_on_all_atoms_by_element": {"HSE06": {"In": -0.02, "O": 1.02, "Zr": 0.0}, "DD-PBE0": {"In": -0.02, "O": 1.02, "Zr": 0.0}, "r²SCAN": {"In": -0.02, "O": 1.02, "Zr": 0.0}, "PBEsol": {"In": -0.02, "O": 1.02, "Zr": 0.0}}, "isotopes": {"⁹¹Zr": {"I": "5/2", "γ/2π_MHz/T": -3.975, "Q_barn": -0.176, "natural_abundance_percent": 11.22, "tests_on_radicals": {"with pure d spin": {"all_electron_a_in_HSE06_MHz": 241, "VASP's_error_percent": {"HSE06": 16, "r²SCAN": 58}}, "with s-like spin": {"all_electron_a_in_HSE06_MHz": -255, "VASP's_error_percent": {"HSE06": -12, "r²SCAN": -9, "PBEsol": -10}}, "VASP's_error_in_b_in_HSE06_percent": 0}}, "¹⁷O": {"I": "5/2", "γ/2π_MHz/T": -5.774, "Q_barn": -0.0256, "natural_abundance_percent": 0.038, "tests_on_radicals": {"with s-like spin": {"all_electron_a_in_HSE06_MHz": -275, "VASP's_error_percent": {"HSE06": 3, "r²SCAN": 15, "PBEsol": 6}}, "with pure p spin": {"all_electron_a_in_HSE06_MHz": -58.8, "VASP's_error_percent": {"HSE06": 5, "r²SCAN": 69, "PBEsol": 19}}, "VASP's_error_in_b_in_HSE06_percent": 2}}, "¹¹⁵In": {"I": "9/2", "γ/2π_MHz/T": 9.386, "Q_barn": 0.77, "natural_abundance_percent": 95.71, "tests_on_radicals": {"with s-like spin": {"all_electron_a_in_HSE06_MHz": 3007, "VASP's_error_percent": {"HSE06": -3, "r²SCAN": 0, "PBEsol": 1}}, "with pure p spin": {"all_electron_a_in_HSE06_MHz": -489, "VASP's_error_percent": {"HSE06": -3, "r²SCAN": 2, "PBEsol": -2}}, "VASP's_error_in_b_in_HSE06_percent": 0}}}, "about_the_shells": "No symmetry was imposed on the runs. The approximate point group has those of the crystal's operations that keep the nearby atoms within 0.07 Å (0.2 Å in a flexible network, if its bonds match), and the main spins and their couplings within 15%, in HSE06 or on a mesh if one was run. Spins and tensors are averaged over it, since the supercell and its k-point often have less symmetry than the defect. Where they split like nuclei by more than that, the group found is too low. A shell is the nuclei of one element that lie about as far from the defect's middle and whose principal values match within about 5% of the largest, by symmetry or by chance. Its values are their mean, and its place, neighbours and axis are those of one of them. Only the defect's own atoms, those with the most spin and the most strongly coupled are given, and none that lies nearly as close to the defect's image in the next cell. The values are for one frozen structure, whose spin can be gathered on fewer atoms than ESR finds. A real centre that hops or tunnels between like distortions shows their average, and one on another of the host's sites may differ.", "approximate_point_group": "C1", "shells": [{"nucleus": "⁹¹Zr", "count": 1, "role": "the defect's own", "place_Å": "1.08 -0.02 -1.23", "from_the_nearest_atom_with_the_most_spin_Å": 5.37, "neighbours": "6 O at 1.97 to 2.26 Å", "spin_on_each_atom": {"HSE06": 0.0, "DD-PBE0": 0.0, "r²SCAN": 0.0, "PBEsol": 0.0}, "isotropic_a_MHz": {"HSE06": 0.05, "DD-PBE0": -0.03, "r²SCAN": 0.04, "PBEsol": 0.23}, "axial_b_MHz": {"HSE06": -0.04, "DD-PBE0": -0.04, "r²SCAN": -0.04, "PBEsol": -0.03}, "principal_values_in_HSE06_MHz": [0.09, 0.09, -0.03], "quadrupole_coupling_eQVzz/h_MHz": {"HSE06": 37.5, "DD-PBE0": 37.5, "r²SCAN": 37.1, "PBEsol": 37.5}, "η_in_HSE06": 0.98}, {"nucleus": "¹⁷O", "count": 1, "role": "the one with the most spin in HSE06", "place_Å": "-2.68 -1.38 2.35", "neighbours": "3 In at 2.16 to 2.30 Å", "spin_on_each_atom": {"HSE06": 0.89, "DD-PBE0": 0.883, "r²SCAN": 0.788, "PBEsol": 0.611}, "spin_in_its_sphere_in_HSE06": {"s": 0.012, "p": 0.704}, "isotropic_a_MHz": {"HSE06": -44.4, "DD-PBE0": -42.8, "r²SCAN": -89.1, "PBEsol": -20.0}, "core's_part_of_a_in_HSE06_MHz": 111, "axial_b_MHz": {"HSE06": -129, "DD-PBE0": -128, "r²SCAN": -116, "PBEsol": -87.6}, "principal_values_in_HSE06_MHz": [-302, 84.7, 84.1], "axis_of_b_in_HSE06": "-0.22 -0.68 0.70", "quadrupole_coupling_eQVzz/h_MHz": {"HSE06": -14.3, "DD-PBE0": -14.1, "r²SCAN": -12.3, "PBEsol": -8.06}, "η_in_HSE06": 0.18}, {"nucleus": "¹¹⁵In", "count": 1, "place_Å": "-1.00 -2.50 3.47", "from_the_nearest_atom_with_the_most_spin_Å": 2.3, "neighbours": "6 O at 2.06 to 2.30 Å", "spin_on_each_atom": {"HSE06": -0.006, "DD-PBE0": -0.006, "r²SCAN": -0.006, "PBEsol": -0.005}, "spin_in_its_sphere_in_HSE06": {"s": -0.006, "p": -0.006, "d": 0.002}, "isotropic_a_MHz": {"HSE06": -142, "DD-PBE0": -142, "r²SCAN": -162, "PBEsol": -131}, "axial_b_MHz": {"HSE06": -1.87, "DD-PBE0": -1.93, "r²SCAN": -2.43, "PBEsol": -2.15}, "principal_values_in_HSE06_MHz": [-146, -141, -139], "axis_of_b_in_HSE06": "0.98 0.20 -0.03", "quadrupole_coupling_eQVzz/h_MHz": {"HSE06": 119, "DD-PBE0": 118, "r²SCAN": 109, "PBEsol": 99.7}, "η_in_HSE06": 0.68}, {"nucleus": "¹¹⁵In", "count": 1, "place_Å": "-3.67 -2.91 1.19", "from_the_nearest_atom_with_the_most_spin_Å": 2.16, "neighbours": "6 O at 2.12 to 2.22 Å", "spin_on_each_atom": {"HSE06": -0.006, "DD-PBE0": -0.006, "r²SCAN": -0.007, "PBEsol": -0.005}, "spin_in_its_sphere_in_HSE06": {"s": -0.005, "p": -0.007, "d": 0.001}, "isotropic_a_MHz": {"HSE06": -120, "DD-PBE0": -119, "r²SCAN": -127, "PBEsol": -126}, "axial_b_MHz": {"HSE06": -2.09, "DD-PBE0": -2.05, "r²SCAN": -2.2, "PBEsol": -1.58}, "principal_values_in_HSE06_MHz": [-124, -120, -116], "axis_of_b_in_HSE06": "0.68 0.47 0.57", "quadrupole_coupling_eQVzz/h_MHz": {"HSE06": -104, "DD-PBE0": -104, "r²SCAN": -96.6, "PBEsol": -97.7}, "η_in_HSE06": 0.64}, {"nucleus": "¹¹⁵In", "count": 1, "place_Å": "-3.30 0.15 3.84", "from_the_nearest_atom_with_the_most_spin_Å": 2.22, "neighbours": "6 O at 2.10 to 2.27 Å", "spin_on_each_atom": {"HSE06": -0.006, "DD-PBE0": -0.006, "r²SCAN": -0.007, "PBEsol": -0.006}, "spin_in_its_sphere_in_HSE06": {"s": -0.003, "p": -0.006, "d": -0.001}, "isotropic_a_MHz": {"HSE06": -72.2, "DD-PBE0": -71.4, "r²SCAN": -79.2, "PBEsol": -88.9}, "axial_b_MHz": {"HSE06": -2.58, "DD-PBE0": -2.55, "r²SCAN": -2.75, "PBEsol": -2.32}, "principal_values_in_HSE06_MHz": [-77.4, -70.5, -68.8], "axis_of_b_in_HSE06": "-0.34 0.75 0.57", "quadrupole_coupling_eQVzz/h_MHz": {"HSE06": 193, "DD-PBE0": 192, "r²SCAN": 172, "PBEsol": 154}, "η_in_HSE06": 0.98}, {"nucleus": "¹⁷O", "count": 1, "place_Å": "-2.43 -4.01 2.68", "from_the_nearest_atom_with_the_most_spin_Å": 2.66, "neighbours": "4 In at 2.16 to 2.22 Å", "spin_on_each_atom": {"HSE06": 0.055, "DD-PBE0": 0.057, "r²SCAN": 0.074, "PBEsol": 0.088}, "spin_in_its_sphere_in_HSE06": {"s": 0.001, "p": 0.051}, "isotropic_a_MHz": {"HSE06": -6.52, "DD-PBE0": -6.21, "r²SCAN": -8.47, "PBEsol": -1.59}, "core's_part_of_a_in_HSE06_MHz": 8.47, "axial_b_MHz": {"HSE06": -10.2, "DD-PBE0": -10.5, "r²SCAN": -13.1, "PBEsol": -14.2}, "principal_values_in_HSE06_MHz": [-27.0, 3.89, 3.54], "axis_of_b_in_HSE06": "-0.16 0.99 0.04", "quadrupole_coupling_eQVzz/h_MHz": {"HSE06": -1.35, "DD-PBE0": -1.36, "r²SCAN": -1.46, "PBEsol": -1.29}, "η_in_HSE06": 0.98}, {"nucleus": "¹¹⁵In", "count": 1, "place_Å": "-1.07 0.02 6.32", "from_the_nearest_atom_with_the_most_spin_Å": 4.51, "neighbours": "6 O at 2.14 to 2.20 Å", "spin_on_each_atom": {"HSE06": 0.0, "DD-PBE0": 0.0, "r²SCAN": 0.0, "PBEsol": 0.001}, "spin_in_its_sphere_in_HSE06": {"s": -0.001, "d": 0.001}, "isotropic_a_MHz": {"HSE06": -21.7, "DD-PBE0": -21.9, "r²SCAN": -34.2, "PBEsol": -38.9}, "axial_b_MHz": {"HSE06": 1.11, "DD-PBE0": 1.16, "r²SCAN": 1.47, "PBEsol": 1.84}, "principal_values_in_HSE06_MHz": [-22.9, -22.7, -19.5], "axis_of_b_in_HSE06": "0.30 0.71 0.63", "quadrupole_coupling_eQVzz/h_MHz": {"HSE06": 150, "DD-PBE0": 149, "r²SCAN": 140, "PBEsol": 143}, "η_in_HSE06": 0.25}, {"nucleus": "¹⁷O", "count": 1, "place_Å": "-2.07 -1.39 4.95", "from_the_nearest_atom_with_the_most_spin_Å": 2.67, "neighbours": "4 In at 2.14 to 2.27 Å", "spin_on_each_atom": {"HSE06": 0.038, "DD-PBE0": 0.039, "r²SCAN": 0.052, "PBEsol": 0.062}, "spin_in_its_sphere_in_HSE06": {"s": 0.001, "p": 0.036}, "isotropic_a_MHz": {"HSE06": -3.78, "DD-PBE0": -3.56, "r²SCAN": -5.39, "PBEsol": -0.71}, "core's_part_of_a_in_HSE06_MHz": 5.95, "axial_b_MHz": {"HSE06": -7.4, "DD-PBE0": -7.61, "r²SCAN": -9.62, "PBEsol": -10.5}, "principal_values_in_HSE06_MHz": [-18.6, 3.81, 3.44], "axis_of_b_in_HSE06": "0.25 0.23 0.94", "quadrupole_coupling_eQVzz/h_MHz": {"HSE06": 1.66, "DD-PBE0": 1.66, "r²SCAN": 1.72, "PBEsol": 1.76}, "η_in_HSE06": 0.83}], "agreement_between_methods": {"about": "Each is against HSE06. The overlap is 1 − Σ|s − s′|/Σ(|s| + |s′|) over all atoms, and is 1 where their spins are the same. The counts and the mean are over the shells above that have a principal value of 5 MHz or more in HSE06, and the mean is of the changes' sizes, in the principal value whose axis lies nearest to that of HSE06's largest. DD-PBE0 has nearly HSE06's share of exact exchange in this host, so their agreement is little test.", "DD-PBE0": {"overlap_of_the_atoms'_spins": 0.99, "shells_with_the_same_sign_of_a": "7 of 7", "same_strongest_shell": true, "mean_change_in_the_largest_principal_value_percent": 1}, "r²SCAN": {"overlap_of_the_atoms'_spins": 0.9, "shells_with_the_same_sign_of_a": "7 of 7", "same_strongest_shell": true, "mean_change_in_the_largest_principal_value_percent": 22}, "PBEsol": {"overlap_of_the_atoms'_spins": 0.73, "shells_with_the_same_sign_of_a": "7 of 7", "same_strongest_shell": true, "mean_change_in_the_largest_principal_value_percent": 25}}, "host_crystal": {"space_group": "Ia-3", "primitive_cell_Å": ["5.0785 5.0785 5.0785", "5.0785 -5.0785 -5.0785", "-5.0785 5.0785 -5.0785"], "supercell_matrix": [[-1, 1, 0], [-1, -1, -2], [-1, -2, -1]], "nearest_image_Å": 14.4}, "run_times": ["a rough start in PBEsol or PBEsol+U, an HSE06 relaxation, and the couplings in HSE06 and then in the three other methods, in VASP (159 atoms): 10,798 s on 32 vCPUs (AMD EPYC)."]}